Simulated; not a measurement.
{"formula": "Rb3ScNp2Te6", "space_group": "C2/m", "property": "effective masses", "method": {"name": "r²SCAN+rVV10 without spin–orbit coupling or phonons, as the bare bands' conductivity masses, averaged over each edge's carriers at 300 K", "program": "The DFT code and BoltzTraP2 26.3.1", "known_error": "We have no test on magnets or on f bands, whose masses depend strongly on the functional."}, "notes": ["A carrier's mass is the harmonic mean over directions.", "The distance to the next band is the least at one k-point, among the states within 0.1 eV of the edge.", "A density-of-states mass is that of one band with both spins which would hold as many carriers.", "The moments are held in their order, which a real crystal may have lost at 300 K. Another order, even of nearly the same energy, can halve or double a heavy mass.", "In reality an actinide's 5f bands are much changed by spin–orbit coupling and by correlation, which are left out, so the figures for any edge that is made of them are only a rough guide.", "Coordinates of k are in the reciprocal axes of the conventional cell.", "The remaining notes are on the crystal's structure and ground state.", "A partly filled 5f shell has several states in r²SCAN, and a calculation can end in one that is up to 0.1 eV per atom above the lowest, with another gap and another ranking of the magnetic orders.", "The ground state's moments on neptunium are the spins alone, without the orbital moments that spin–orbit coupling brings. The real moments on neptunium, and their order, may be quite different, or they may vanish.", "Spin–orbit coupling, which is left out, splits the 5f bands of neptunium, and may change the band gap markedly.", "With moments on an open 5f shell, the gap in r²SCAN+rVV10 was typically one to two thirds of HSE06's in our tests, both without spin–orbit coupling, which may narrow them.", "r²SCAN+rVV10 can choose the wrong magnetic order, or give one to a crystal that really has none."], "caution": "Some of these results are doubtful; see the notes after them.", "structure": {"cell": {"a": 7.803, "b": 13.556, "c": 8.818, "beta": 107.35}, "sites": [["Rb", "2a", 0, 0, 0], ["Rb", "4g", 0, 0.3279, 0], ["Sc", "2d", 0, 0.5, 0.5], ["Np", "4h", 0, 0.1656, 0.5], ["Te", "4i", 0.2512, 0, 0.7028], ["Te", "8j", 0.2245, 0.3419, 0.7003]], "relaxed_in": "r²SCAN+rVV10", "starting_structure": "a calculated one from the Alexandria database"}, "values": {"electron_mass_mₑ": 0.56, "electron_masses_by_direction_mₑ": {"along b": 0.39, "at 9° from the normal to the bc plane": 0.56, "at 9° from c": 0.96}, "electron_density_of_states_mass_mₑ": 0.88, "effective_density_of_conduction_states_at_300_K_per_cm3": 2.1e+19, "conduction_bottom_at": "zone-boundary point k = (0, 1, 0)", "distance_to_the_next_conduction_band_of_its_spin_eV": 0.13, "distance_to_the_conduction_bottom_of_the_other_spin_eV": 0.25, "hole_mass_mₑ": 0.68, "hole_masses_by_direction_mₑ": {"at 9° from a": 0.31, "along b": 1.6, "at 9° from the normal to the ab plane": 1.7}, "hole_density_of_states_mass_mₑ": 0.52, "effective_density_of_valence_states_at_300_K_per_cm3": 9.4e+18, "valence_top_at": "Γ", "distance_to_the_next_valence_band_of_its_spin_eV": 0.12, "distance_to_the_valence_top_of_the_other_spin_eV": 0.87}, "ground_state": {"method": "r²SCAN+rVV10", "program": "dft", "energy_above_hull_meV_per_atom": 11, "magnetic_order": "ferromagnetic", "kind_of_order_is_decided_in_this_method": false}, "notes_on_the_results": {"notes": ["The gap of these bands, 0.71 eV, is well under HSE06's, 1.34, so their edges may be other states than the real ones, or have other shapes.", "The remaining notes are on the crystal's structure and ground state.", "The magnetic order is undecided, since the states that were compared may fill their orbitals differently.", "The gap depends on the magnetic order: on the k-points of the final runs in r²SCAN+rVV10, an order with opposed spins at +2.3 meV per Np has a gap about 0.3 eV wider than the given order's."]}, "run_times": {"this_property": ["r²SCAN+rVV10 single point with band energies, 8 runs (12 atoms, 144 k-points, spin-polarised): from 1.8 min (bands at 39 k-points) to 22 min (bands at 260 k-points) on 16 vCPUs, summing to 97 min.", "BoltzTraP2, band interpolation and Boltzmann transport (12 atoms, 9 bands, 799 irreducible k-points): 21 s on 4 vCPUs (AMD EPYC).", "Together these used 26 vCPU-hours."]}}